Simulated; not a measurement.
{"formula": "GaVO3", "space_group": "Pnma", "property": "lattice thermal conductivity", "of": {"temperature_K": 300}, "method": {"name": "harmonic phonons by finite displacements in r²SCAN+U", "program": "Our DFT code for the forces and phonopy 4.13 for the interpolation, with our own scripts for the force constants and sums", "known_error": "In our tests of r²SCAN, 11 of 136 crystals with a measured structure had an imaginary mode, and in 7 crystals whose lowest mode was at 20i to 73i cm⁻¹, VASP's lay within 9 cm⁻¹ of it."}, "notes": ["The remaining notes are on the crystal's structure and ground state.", "In our tests on oxides, the gap in r²SCAN with a U missed measured ones by 0.5 eV on average, and was about as often too wide as too narrow.", "r²SCAN+U can choose the wrong magnetic order, or give one to a crystal that really has none."], "caution": "Some of these results are doubtful; see the notes after them.", "structure": {"cell": {"a": 5.067, "b": 7.767, "c": 5.053}, "sites": [["Ga", "4c", 0.0117, 0.25, 0.4839], ["V", "4a", 0, 0, 0], ["O", "4c", 0.3758, 0.25, 0.3719], ["O", "8d", 0.1701, 0.5742, 0.3421]], "relaxed_in": "r²SCAN+U (U = 1 eV on V)", "starting_structure": "a calculated one from the Alexandria database"}, "values": {"conductivity_W_per_m_K": null}, "ground_state": {"method": "r²SCAN+U", "program": "our DFT code", "energy_above_hull_meV_per_atom": 109, "magnetic_order": "ferromagnetic"}, "notes_on_the_results": {"notes": ["No conductivity was calculated, since the Boltzmann equation needs every phonon to be real.", "There are imaginary modes at 1 of the 8 wavevectors that were calculated. The lowest calculated mode is 33i cm⁻¹ at Γ. It has 66% of its kinetic energy on O, 20% on V and 14% on Ga. O moves furthest. So the crystal would distort at 0 K, unless zero-point motion prevents it. Heat can make such a structure stable, which harmonic phonons can't show.", "The remaining notes are on the crystal's structure and ground state.", "The crystal lies 109 meV per atom above another structure of this formula, one from our own calculations in space group C2/c."]}, "run_times": {"this_property": ["Our DFT code, r²SCAN+U single point, 81 runs (spin-polarised): from 21 s (20 atoms, 128 k-points) to 3.3 min (40 atoms, 64 k-points) on 16 vCPUs, summing to 2.0 h.", "Our DFT code, PBEsol+U single point, 5 runs (20 atoms, spin-polarised): from 10 s (24 k-points, light settings) to 40 s (192 k-points) on 4 vCPUs (Intel Xeon), summing to 1.7 min.", "Our DFT code, PBEsol+U search for the lowest filling of the orbitals, 2 runs (20 atoms, 18 k-points, spin-polarised, light settings): 12 to 35 s each on 4 vCPUs (Intel Xeon).", "Our DFT code, PBEsol+U relaxation (20 atoms, 75 k-points, spin-polarised, 5 steps): 21 s on 16 vCPUs (Intel Xeon).", "Our DFT code, PBEsol+U single point with band energies, 2 runs (20 atoms, 192 k-points, spin-polarised): 11 s (bands at 20 k-points) and 19 s (bands at 91 k-points) on 16 vCPUs (Intel Xeon).", "Our DFT code, PBEsol+U DFPT permittivity and Born charges with their ground state (20 atoms, 120 k-points, further k-points of its own for the field's response, spin-polarised): 78 s on 16 vCPUs (Intel Xeon).", "phonopy, phonon spectrum and thermal properties from given force constants (20 atoms): 4 s on 4 vCPUs (AMD EPYC).", "phonopy, phonon density of states from given force constants (20 atoms): 2 s on 4 vCPUs (AMD EPYC).", "Together these used 33 vCPU-hours."]}}